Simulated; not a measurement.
{"formula": "Ta2VPt", "space_group": "P4_2/mmc", "property": "orbital make-up of the electronic states", "method": {"name": "r²SCAN, with Löwdin's projections of the states", "program": "our DFT code", "known_error": "In our tests on 61 crystals, our DFT code and VASP agreed within 0.05 eV on a centre and 1 point on a share nine times in ten, but another choice of orbitals often changes a share by 10 to 60% of itself, and typically moves a centre by 0.1 eV, or by 0.3 for an early metal's d and 0.7 for a metal's p."}, "notes": ["Our DFT code projects the states on free atoms' orbitals, made orthogonal by Löwdin's method, and our own script averages over energy, so counts and shares are approximate.", "A shell's centre is the mean energy of the middle 80% of its filled states, over all its element's atoms, and its marks are the means around their 10% and 90% points. Its count includes its share of the bonds, so a formally empty shell has one too.", "Energies are from the Fermi level, and states are counted down to −12 eV, or −17 for Ta 5d and V 3d. A shell may have gaps between its marks, so its centre is a mean and needn't be a level. Weight in a distant band can pull a mark far out, and the centre too.", "Densities of states are of both spins, and are converged to about 5%, except beside narrow peaks and in dips. Those at the Fermi level are averaged over about 0.1 eV, so beside a steep edge they take in its tail.", "The rest of the states lies in shells that aren't named, such as most elements' outer s, or in no orbital, as between the atoms. Most metals' empty p shells aren't projected on, so their neighbours' counts and shares take in part of that weight.", "These states are calculated without spin–orbit coupling, which would split Pt 5d and Ta 5d.", "The remaining notes are on the crystal's structure and ground state.", "r²SCAN can give a metal moments that are too large, or that the real one lacks, and can choose the wrong order."], "structure": {"cell": {"a": 5.102, "c": 5.028}, "sites": [["Ta", "4j", 0.2495, 0, 0], ["V", "2f", 0.5, 0.5, 0.25], ["Pt", "2c", 0, 0.5, 0]], "relaxed_in": "r²SCAN", "starting_structure": "a calculated one from the Open Quantum Materials Database"}, "values": {"filled_shells": {"Ta 5d": {"electrons_per_atom": 4.1, "centre_eV": -2.65, "lower_mark_eV": -5.5, "upper_mark_eV": -0.8}, "V 3d": {"electrons_per_atom": 3.8, "centre_eV": -1.52, "lower_mark_eV": -4.2, "upper_mark_eV": -0.4}, "Pt 5d": {"electrons_per_atom": 8.7, "centre_eV": -4.57, "lower_mark_eV": -5.6, "upper_mark_eV": -2.4}}, "states_at_the_fermi_level_per_eV_per_atom": 0.72, "mean_states_per_eV_per_atom_in_ranges_from_the_fermi_level": {"−1.5 to 0 eV": 0.89, "−0.3 to 0 eV": 0.52, "0 to 0.3 eV": 0.69, "0 to 1.5 eV": 0.83}, "shares_at_the_fermi_level_percent": {"Ta 5d": 43, "V 3d": 36, "Pt 5d": 10, "the rest": 12}, "states_at_the_fermi_level_per_eV_per_atom_of_its_element": {"Ta 5d": 0.61, "V 3d": 1.02, "Pt 5d": 0.28}}, "ground_state": {"method": "r²SCAN", "program": "our DFT code", "energy_above_hull_meV_per_atom": 19, "magnetic_order": "antiferromagnetic"}, "notes_on_the_results": {"notes": ["Within 1.5 eV of the Fermi level the density of states, per eV and atom and averaged over about 0.1 eV, is highest (1.45) at the lower end of that range. Within 1.5 eV of the Fermi level it is lowest (0.38) at +1.45 eV."]}, "run_times": {"this_property": ["Our DFT code, r²SCAN single point with density of states (8 atoms, 7×7×7 k-mesh, 13×13×13 k-mesh for the density of states, spin-polarised): 55 s on 16 vCPUs (Intel Xeon)."]}}